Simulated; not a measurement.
{"formula": "CaMgAu2Al2", "space_group": "P-3m1", "property": "relaxed structure and formation energy", "method": {"name": "r²SCAN", "program": "our DFT code", "known_error": "On alloys and other crystals with few anions or none in our tests, it missed measured formation enthalpies by 0.05 eV per atom and volumes by 1.5% on average. Its competing phases and elements may have used any of our builds. Put on one zero, their energies agreed within 0.13 meV per atom in nine of ten, but about one magnetic run in fifty ended in another state."}, "notes": ["A learned potential took the relaxation's first steps, and DFT finished it. No distortion of lower symmetry was looked for, except any that an order of spins or orbitals brings, so the crystal may be unstable against one.", "The values with spin–orbit coupling rest on a further run, with no atom moved. All the others leave it out. In our tests on six compounds, our DFT code and VASP differed by 0.01 eV per atom on average in the coupling's effect on the formation energy.", "The hull is built from a list of measured and predicted phases of these elements, in the same method. Most of those were relaxed by a learned potential and then loosely by DFT, which in a few left the potential's cell as it was.", "In our tests the cohesive energies of 22 transition metals missed by 0.4 eV per atom on average, and a compound carries its elements' errors in proportion.", "The states at the Fermi level are averaged over about 0.1 eV.", "The formation energy is relative to fcc Ca, hcp Mg, fcc Au and fcc Al.", "Our list of phases has no other structure of this formula, so none was compared."], "structure": {"cell": {"a": 4.434, "c": 7.136}, "sites": [["Ca", "1a", 0, 0, 0], ["Mg", "1b", 0, 0, 0.5], ["Au", "2d", "1/3", "2/3", 0.2967], ["Al", "2d", "1/3", "2/3", 0.6974]], "relaxed_in": "r²SCAN", "before_relaxation": {"source": "a calculated one from the Alexandria database", "space_group": "P-3m1", "cell": {"a": 4.485, "c": 7.064}, "sites": [["Ca", "1a", 0, 0, 0], ["Mg", "1b", 0, 0, 0.5], ["Au", "2d", "1/3", "2/3", 0.2939], ["Al", "2d", "1/3", "2/3", 0.7032]]}}, "values": {"formation_energy_eV_per_atom": -0.624, "energy_above_hull_meV_per_atom": 19, "cohesive_energy_eV_per_atom": 3.59, "band_gap_eV": 0.0, "states_at_fermi_level_per_eV_per_atom": 0.33, "unenhanced_sommerfeld_coefficient_mJ_per_K2_per_mol_of_atoms": 0.77, "density_g_per_cm3": 7.0, "volume_Å3_per_atom": 20.25, "magnetic_order": "none", "formation_energy_with_spin_orbit_eV_per_atom": -0.648, "band_gap_with_spin_orbit_eV": 0.0, "states_at_fermi_level_with_spin_orbit_per_eV_per_atom": 0.35, "dimensions_of_bonding": 3, "is_polar": false, "nearest_neighbours_Å": {"Au–Al": 2.56, "Mg–Al": 2.92, "Ca–Au": 3.32}, "neighbours": {"Ca": "6 Au at 3.32 Å, 6 Al at 3.35 Å and 2 Mg at 3.57 Å", "Mg": "6 Al at 2.92 Å, 6 Au at 2.94 Å and 2 Ca at 3.57 Å", "Au": "4 Al (3 at 2.56 and 1 at 2.86 Å), 3 Mg at 2.94 Å and 3 Ca at 3.32 Å", "Al": "4 Au (3 at 2.56 and 1 at 2.86 Å), 3 Mg at 2.92 Å and 3 Ca at 3.35 Å"}, "shortest_distances_of_other_pairs_Å": {"Al–Al": 3.81, "Au–Au": 3.87}, "lowest_mixture_of_other_formulas": [{"formula": "Ca2Au3Al4", "space_group": "Pnma", "share_of_atoms": 0.75, "formation_energy_eV_per_atom": -0.687, "structure_is_by_analogy": true}, {"formula": "Mg2Au", "space_group": "Pnma", "share_of_atoms": 0.25, "formation_energy_eV_per_atom": -0.512}], "energy_above_that_mixture_meV_per_atom": 19}, "notes_on_the_results": {"notes": ["No lower state came from starting with parallel spins."]}, "run_times": {"relaxation_and_ground_state": ["The learned potential PET-MAD, first guess at the structure, which DFT may not use (6 atoms): 12 s on 4 vCPUs (Intel Xeon).", "Our DFT code, r²SCAN single point, 5 runs (6 atoms): from 6 s (320 k-points, light settings) to 9 s (320 k-points, spin-polarised, light settings) on 4 vCPUs (AMD EPYC), summing to 39 s.", "Our DFT code, r²SCAN relaxation (6 atoms, 450 k-points, 5 steps): 15 s on 4 vCPUs (AMD EPYC).", "Our DFT code, r²SCAN relaxation (6 atoms, 847 k-points, 5 steps): 10 s on 16 vCPUs (AMD EPYC).", "Our DFT code, r²SCAN single point with band energies (6 atoms, 450 k-points, bands at 237 k-points): 20 s on 4 vCPUs (AMD EPYC).", "Our DFT code, r²SCAN single point with density of states (6 atoms, 196 k-points, 1,568-point k-mesh for the density of states): 11 s on 4 vCPUs (AMD EPYC).", "Our DFT code, r²SCAN+SOC single point with density of states (6 atoms, 196 k-points, 1,568-point k-mesh for the density of states): 18 s on 16 vCPUs (AMD EPYC).", "Together these used 14 vCPU-minutes."]}}